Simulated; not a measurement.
{"formula": "NiCo4VS8", "space_group": "R3m", "property": "dielectric response", "method": {"name": "r²SCAN+U (U = 2.3 eV on Co, 2.4 eV on Ni and 1 eV on V) finite displacements for the vibrations and the Born charges, by forces and Berry phases, and HSE06 perturbation theory for the electronic permittivity, at 0 K, in its magnetic order", "program": "dft", "known_error": "In our tests of this method on magnetic insulators in which HSE06 gave a value, most of them with a U, the electronic permittivity was typically 5% from the measured one (12 crystals, whose mean errors reached 10%), and the static one typically 7% (15, many measured at room temperature, whose mean errors reached 21%)."}, "notes": ["Perturbation theory here doesn't take r²SCAN with spin, so the electronic permittivity is HSE06's, on the same structure.", "The indices and the reflectance, at normal incidence, hold well below the gap and above the vibrations, and the polarisability is by Clausius and Mossotti's relation. A single permittivity is a mean over directions, and the single index and the reflectance follow from the mean electronic permittivity. The principal indices are listed lowest first, and the birefringence is their spread.", "Tensors have x along a and y in the plane of a and b.", "The listed frequencies are harmonic, at Γ and transverse, with each degenerate set given once. Stability away from Γ wasn't calculated.", "The static permittivity is for a cell that keeps its shape, so it leaves out any part from a piezoelectric strain.", "The remaining notes are on the crystal's structure and ground state.", "r²SCAN's large moments can open a gap in a chalcogenide or pnictide of Fe, Co or Ni that is really a metal, as FeSe is, though a real gap may also be over twice as wide.", "r²SCAN can choose the wrong magnetic order, or give one to a crystal that really has none."], "caution": "Some of these results are doubtful; see the notes after them.", "values": {"static_permittivity": 14.4, "electronic_permittivity": 12.6, "ionic_permittivity": 1.79, "refractive_index": 3.55, "principal_refractive_indices": [3.486, 3.539, 3.618], "birefringence": 0.132, "reflectance_below_the_gap": 0.314, "electronic_polarisability_Å3_per_formula_unit": 42.2, "static_permittivity_tensor": [[14.6, 0, -0.8], [0, 14.9, 0], [-0.8, 0, 13.6]], "electronic_permittivity_tensor": [[12.3, 0, -0.2], [0, 13.1, 0], [-0.2, 0, 12.4]], "born_charges_e": [{"site": "Ni", "mean": -0.94, "tensor": [[0.06, 0, 0.11], [0, -1.82, 0], [-0.24, 0, -1.07]]}, {"site": "Co1", "mean": 1.77, "tensor": [[1.9, 0, -0.01], [0, 1.83, 0], [-0.2, 0, 1.59]]}, {"site": "Co2", "mean": 0.59, "tensor": [[-0.07, 0, 0.17], [0, 0.46, 0], [0.12, 0, 1.37]]}, {"site": "Co3", "mean": -0.29, "tensor": [[-0.38, 0.17, 0.17], [-0.03, 0.06, -1.31], [0.05, -1.26, -0.54]]}, {"site": "V", "mean": 2.37, "tensor": [[4.54, 0, -0.95], [0, 1.06, 0], [-0.89, 0, 1.49]]}, {"site": "S1", "mean": -0.84, "tensor": [[-0.86, 0, 0.17], [0, -0.86, 0], [-0.05, 0, -0.8]]}, {"site": "S2", "mean": -1.19, "tensor": [[-0.99, 0, 0.28], [0, -1.44, 0], [0.12, 0, -1.14]]}, {"site": "S3", "mean": 0.05, "tensor": [[0.29, 0, -0.65], [0, 0.27, 0], [-0.14, 0, -0.4]]}, {"site": "S4", "mean": -0.05, "tensor": [[-1.11, 0, 0.14], [0, 0.15, 0], [-0.24, 0, 0.83]]}, {"site": "S5", "mean": -1.01, "tensor": [[-1.26, 0.02, 0.34], [-0.33, -0.98, -0.32], [0.4, -0.16, -0.8]]}, {"site": "S6", "mean": 0.42, "tensor": [[-0.24, 0.46, -0.13], [0.95, 1.1, 1.44], [0.31, 0.51, 0.4]]}], "infrared_active_frequencies_cm-1": [130, 140, 142, 146, 146, 149, 158, 159, 161, 215, 220, 238, 241, 253, 261, 262, 262, 267, 274, 285, 299, 310, 314, 319, 319, 324, 326, 340, 345, 350, 354, 361, 369, 375, 389, 393, 394, 419, 444], "permittivity_that_each_adds": [0.05, 0.03, 0.13, 0.05, 0.02, 0.1, 0.02, 0.08, 0.01, 0.02, 0.12, 0.31, 0.02, 0.04, 0.02, 0.0, 0.0, 0.0, 0.0, 0.09, 0.02, 0.03, 0.03, 0.06, 0.03, 0.09, 0.12, 0.0, 0.04, 0.04, 0.02, 0.0, 0.03, 0.08, 0.03, 0.03, 0.0, 0.01, 0.02], "other_optical_frequencies_cm-1": [], "highest_polar_longitudinal_frequency_cm-1": 445}, "structure": {"cell": {"a": 6.792, "c": 15.789}, "sites": [["Ni", "3a", 0, 0, 0], ["Co", "3a", 0, 0, 0.2437], ["Co", "9b", 0.1697, 0.8303, 0.4551], ["V", "3a", 0, 0, 0.6521], ["S", "3a", 0, 0, 0.3834], ["S", "3a", 0, 0, 0.864], ["S", "9b", 0.1661, 0.8339, 0.7149], ["S", "9b", 0.1839, 0.8161, 0.2041]], "relaxed_in": "r²SCAN", "starting_structure": "a calculated one from the Alexandria database"}, "ground_state": {"method": "r²SCAN", "program": "dft", "energy_above_hull_meV_per_atom": 29, "magnetic_order": "antiferromagnetic", "kind_of_order_is_decided_in_this_method": false}, "notes_on_the_results": {"notes": ["Those differ slightly, which adds to the error of any difference between the runs, and can by itself fail a check.", "In r²SCAN the gap is under 0.3 eV, so the crystal was relaxed again in r²SCAN+U, with a U of 2.3 eV on Co, 2.4 eV on Ni and 1 eV on V. These results are for that crystal, and the structure that is given is the one from which it began. The new cell is 5.7% larger, with the space group Cm, and its gap on the k-mesh is 0.56 eV. Any axes, sites and symmetries in these results are that group's.", "Of the 1.79 that the ions add to the mean permittivity, 0.31 comes from the vibration at 238 cm⁻¹ (kinetic energy 52% Co, 23% V, 13% Ni and 12% S). The lowest vibration that adds 0.1 or more is at 142 cm⁻¹ (62% Co and 31% S), and adds 0.13. The polar vibrations' mean frequency, weighted by what each adds and taken over inverse squares, is 221 cm⁻¹. That leaves out those under 142 cm⁻¹, which together add only 0.08.", "The lowest optical vibration's kinetic energy is 64% Ni, 20% S and 16% Co, and the highest one's 74% S and 20% V.", "In r²SCAN+U the crystal relaxed again into space group Cm. So the given structure's own values may differ.", "Where the gap without exact exchange is narrow or closed, as it is here, HSE06's electronic permittivity can be far off.", "A comparison in PBEsol, with a U of 3.32 eV on Co, 6.2 eV on Ni and 2.4 eV on V, on the crystal relaxed again, gave no result. One of its runs stopped before its end. That relaxation, and any run in PBEsol with phonons or Berry phases, count in this record's times, but not in its values.", "The remaining notes are on the crystal's structure and ground state.", "The magnetic order is undecided, since the states that were compared may fill their orbitals differently."]}, "run_times": {"this_property": ["r²SCAN+U single point, 2 runs (28 atoms, 24 k-points, spin-polarised): 33 to 36 s each on 16 vCPUs (Intel Xeon).", "r²SCAN+U search for the lowest filling of the orbitals (28 atoms, 8 k-points, spin-polarised, light settings): 5.2 min on 4 vCPUs (Intel Xeon).", "r²SCAN+U relaxation (28 atoms, 48 k-points, spin-polarised, 16 steps): 3.9 min on 16 vCPUs (Intel Xeon).", "r²SCAN+U single point, 2 runs (28 atoms, 96 k-points, spin-polarised): 3.8 to 5.0 min each on 16 vCPUs (Intel Xeon).", "r²SCAN+U single point with band energies, 3 runs (28 atoms, 96 k-points, spin-polarised): from 91 s (bands at 20 k-points) to 3.1 min (bands at 121 k-points) on 16 vCPUs (Intel Xeon), summing to 6.7 min.", "r²SCAN+U finite-difference Γ-point phonons with their ground state (28 atoms, 96 k-points, spin-polarised): 2.1 h on 16 vCPUs (Intel Xeon).", "r²SCAN+U single point with Berry-phase polarisation, 51 runs (28 atoms, 144 k-points, spin-polarised): 1.7 to 7.9 min each on 16 vCPUs, summing to 3.8 h.", "HSE06 single point (28 atoms, 24 k-points, spin-polarised): 67 min on 16 vCPUs (Intel Xeon).", "HSE06 DFPT permittivity and Born charges with their ground state (28 atoms, 24 k-points, further k-points of its own for the field's response, spin-polarised): 29 min on 32 vCPUs (Intel Xeon).", "PBEsol+U single point, 2 runs (28 atoms, 24 k-points, spin-polarised): 96 s to 1.7 min each on 4 vCPUs (Intel Xeon).", "PBEsol+U single point, 2 runs (28 atoms, spin-polarised): 87 s (128 k-points) and 95 s (96 k-points) on 16 vCPUs (Intel Xeon).", "PBEsol+U search for the lowest filling of the orbitals (28 atoms, 8 k-points, spin-polarised, light settings): 13 min on 4 vCPUs (Intel Xeon).", "PBEsol+U relaxation (28 atoms, 48 k-points, spin-polarised, 8 steps): 1.7 min on 16 vCPUs (Intel Xeon).", "PBEsol+U single point with band energies, 3 runs (28 atoms, 96 k-points, spin-polarised): from 76 s (bands at 20 k-points) to 2.8 min (bands at 121 k-points) on 16 vCPUs (Intel Xeon), summing to 5.9 min.", "PBEsol+U DFPT Γ-point phonons, permittivity and Born charges with their ground state, unfinished (28 atoms, 96 k-points, spin-polarised): 7.5 h on 32 vCPUs (Intel Xeon).", "Together these used 377 vCPU-hours."]}}